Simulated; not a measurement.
{"formula": "RbHg2InS4", "space_group": "I222", "property": "orbital make-up of the electronic states", "method": {"name": "r²SCAN+rVV10, with Löwdin's projections of the states", "program": "our DFT code", "known_error": "In our tests on 61 crystals, our DFT code and VASP agreed within 0.05 eV on a centre and 1 point on a share nine times in ten, but another choice of orbitals often changes a share by 10 to 60% of itself, and typically moves a centre by 0.1 eV, or by 0.3 for an early metal's d and 0.7 for a metal's p."}, "notes": ["Our DFT code projects the states on free atoms' orbitals, made orthogonal by Löwdin's method, and our own script averages over energy, so counts and shares are approximate.", "A shell's centre is the mean energy of the middle 80% of its filled states, over all its element's atoms, and its marks are the means around their 10% and 90% points. Its count includes its share of the bonds, so a formally empty shell has one too.", "Energies are from the valence-band top, and states are counted down to −17 eV. A shell may have gaps between its marks, so its centre is a mean and needn't be a level. Weight in a distant band can pull a mark far out, and the centre too.", "The shares of the highest filled and the lowest empty state are means over any states that are degenerate with them. Those within 0.3 eV can differ, since a flatter band nearby can outweigh that state.", "These states are calculated without spin–orbit coupling, which would split Hg 5d, In 5p and Rb 4p.", "The remaining notes are on the crystal's structure and ground state.", "The gap in r²SCAN+rVV10 is typically 20 to 30% too narrow, by our tests."], "caution": "Some of these results are doubtful; see the notes after them.", "structure": {"cell": {"a": 6.673, "b": 7.804, "c": 8.542}, "sites": [["Rb", "2a", 0, 0, 0], ["Hg", "4j", 0, 0.5, 0.1835], ["In", "2c", 0, 0, 0.5], ["S", "8k", 0.2173, 0.181, 0.3316]], "relaxed_in": "r²SCAN+rVV10", "starting_structure": "a calculated one from the Alexandria database"}, "values": {"filled_shells": {"Rb 4p": {"electrons_per_atom": 6.0, "centre_eV": -9.3, "lower_mark_eV": -9.4, "upper_mark_eV": -9.2}, "Hg 5d": {"electrons_per_atom": 9.9, "centre_eV": -6.15, "lower_mark_eV": -6.7, "upper_mark_eV": -5.2}, "In 5s": {"electrons_per_atom": 1.0, "centre_eV": -5.77, "lower_mark_eV": -12.4, "upper_mark_eV": -3.5}, "In 5p": {"electrons_per_atom": 1.6, "centre_eV": null, "lower_mark_eV": null, "upper_mark_eV": -1.1}, "S 3p": {"electrons_per_atom": 4.9, "centre_eV": -1.46, "lower_mark_eV": -4.7, "upper_mark_eV": -0.2}}, "shares_within_0.3_eV_of_the_valence_band_top_percent": {"S 3p": 93, "Hg 5d": 3, "In 5p": 1, "the rest": 3}, "shares_within_0.3_eV_of_the_conduction_band_bottom_percent": {"S 3p": 30, "In 5s": 6, "Hg 5d": 5, "the rest": 58}, "shares_of_the_highest_filled_state_percent": {"S 3p": 92, "Hg 5d": 5, "the rest": 3}, "shares_of_the_lowest_empty_state_percent": {"S 3p": 27, "Hg 5d": 6, "In 5s": 5, "the rest": 61}}, "ground_state": {"method": "r²SCAN+rVV10", "program": "our DFT code", "energy_above_hull_meV_per_atom": 14, "magnetic_order": "none"}, "notes_on_the_results": {"notes": ["Part of In 5p lies far down, among the s bands, which pull its lower mark down to −11.9 eV, and can pull its centre too, which comes out at −5.29 eV, so neither is given as a value.", "The highest energy at which Rb 4p holds most of the states is −9.17 eV, and the next band begins 2.15 eV above that.", "The rest of the states lies in shells that aren't named, such as most elements' outer s, or in no orbital, as between the atoms. At the conduction-band bottom it is so large that the named shells are a poor description. Most metals' empty p shells aren't projected on, so their neighbours' counts and shares take in part of that weight."]}, "run_times": {"this_property": ["Our DFT code, r²SCAN+rVV10 single point with density of states (8 atoms, 5×5×5 k-mesh, 11×11×11 k-mesh for the density of states): 39 s on 16 vCPUs (Intel Xeon)."]}}